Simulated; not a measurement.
{"property": "hyperfine couplings of a paramagnetic defect, as ESR and ENDOR would see them", "host": "diamond", "formula": "C", "defect": "Be on a site of C next to an interstitial H", "symbol": "Be_C–H_i", "charge": 0, "spin_S": "1/2", "method": "Every coupling is calculated by DFT, and not measured, in the plane-wave PAW program VASP 6.6.1 (a patched build), with the tensors as in Szász, Hornos, Marsman and Gali (Phys. Rev. B 88, 075202). Each is under its method's name: the screened hybrid HSE06; DD-PBE0, an unscreened hybrid with a share of 1/ε∞ = 0.173 of exact exchange (with ε∞ from r²SCAN in our DFT code); the meta-GGA r²SCAN; or the GGA PBEsol. With less exact exchange a trapped carrier tends to spread further. The cell has 216 sites, on r²SCAN's lattice from our DFT code, with the Γ point alone, a cutoff of 400 eV and the PAW files Be_sv, C and H. The starting structure and the spin came from an earlier search over sites, shapes and spins, in r²SCAN and HSE06 in our DFT code. HSE06 relaxed it at that spin, aiming at forces under 0.05 eV/Å. Each method was then made self-consistent at that one structure and spin, from HSE06's orbitals. The contact term includes VASP's perturbative term for the core's polarisation at C, which VASP finds with a GGA's potential in every method. The calculation is scalar-relativistic, with no spin–orbit coupling, and so has no g shift and no orbital term. It has no vibrations either. Nuclear spins, moments and abundances are from EasySpin's table, after Stone (IAEA INDC(NDS)-0658 and 0650).", "lab_check": "For nuclei other than transition-metal guests' own, the method passed its check against 73 measured couplings of 45 centres: HSE06's median error in a coupling's size was 7%, with 65 within 30%. DD-PBE0's was 7%, r²SCAN's 10% and PBEsol's 19%. HSE06's median error in 16 measured quadrupole couplings' sizes was 8%, and 58 of 71 centres had the point group of their source's model. Signs weren't checked, and many of the measured values were read from abstracts or from others' tables. Another 8 measured centres have no finished calculation.", "known_error": "In tests in HSE06 on a few centres, the largest coupling of the atom with the most spin changed by up to 7% in a cell twice as large (5 centres, in SiC, AlN, Si₃N₄ and HfO₂), by up to 3% with a higher cutoff and finer grids (9 centres), and by under 1% when relaxed further (10). In the first two of those tests, weaker couplings changed by up to 11% and 6%. All of those were at the Γ point. For five more centres in smaller cells of InGaZnO₄, In₂O₃ and ZnO, three of them at a mean-value point, the higher cutoff and finer grids changed none by over 4%. In narrower gaps the spin reaches further, and the errors are larger: for Se⁺ in Si, in PBEsol, 512 sites on a mesh changed the nearest Si's coupling by about 20%, and a weaker one by over a factor of two. Each PAW file was tested on a few small radicals or free ions, against all-electron X2C in PySCF in the same functional, with the coupling's operator by our own code. Each isotope below has VASP's error in a for the worst test with s-like spin, and for the worst with pure p or d spin, whose a comes from polarisation alone, where there was such a test. Those errors are percentages of the all-electron HSE06 value, and a positive one lies on the side away from zero. With p or d spin, much of r²SCAN's and PBEsol's difference from HSE06 in a is this error in the core's treatment, so b and the atoms' spins compare the functionals more fairly. The field gradients weren't tested in that way. Quadrupole couplings of B, Zn, Ga, Ge and In may be somewhat off. Searching 61 defects again, with three times the random moves, found a lower state at 7 of their 183 stable charges (4%).", "definitions": "Couplings are for H = S·A·I, with the state's whole spin S, and include the sign of the isotope's magnetic moment. The isotropic part a is the contact term. The axial part b is half of the dipolar principal value of largest size, so an axial tensor has a + 2b along its axis and a − b across it. At g = 2, 28.0 MHz splits a line by 1 mT. Vzz is the electric field gradient's principal value of largest size, and η is |Vxx − Vyy|/|Vzz|. In the methods other than HSE06, b and Vzz are from the principal values whose axes lie nearest to HSE06's. An atom's spin is the net spin, in electrons, of all the space that is nearer to it than to any other atom, so a vacancy's is shared among its neighbours. The parts by angular momentum are those within its PAW sphere, which misses much of a diffuse orbital and can take in some of a neighbour's. Places are in Å from the defect's middle. They and the axes are in the Cartesian frame of the primitive cell below. A small v is a vacancy.", "notes": ["In HSE06 13% of the net spin lies on the half of the cell's atoms that are furthest from the defect and from its main spins, so its couplings probably depend on the cell's size.", "The quadrupole coupling of Be may be somewhat too large, through its PAW file.", "In r²SCAN the a of Be is a little rough. "], "structure_in_HSE06": {"in_words": "One H lies between the sites, with 1 C at 1.10 Å and 1 Be at 1.25 Å. One Be lies on a 4-fold site of C, with 1 H at 1.25 Å and 4 C at 1.58 to 1.87 Å. Those two atoms are 1.25 Å apart.", "atoms_as_element_x_y_z_spin": ["H -0.11 0.60 -0.11 0.03", "Be 0.11 -0.60 0.11 0.08", "C -0.88 0.65 -0.88 0.04", "C 1.08 -1.35 -0.89 0.04", "C -0.89 -1.35 1.08 0.04", "C 1.06 0.58 1.06 0.27", "C 0.07 1.45 -1.75 0.00", "C -1.75 1.45 0.07 0.00", "C 0.97 2.30 -0.81 0.01", "C -0.82 2.30 0.97 0.01", "C 1.87 1.40 0.08 0.01", "C 0.08 1.40 1.87 0.01"]}, "spin_on_all_atoms_by_element": {"HSE06": {"Be": 0.07, "C": 0.9, "H": 0.03}, "DD-PBE0": {"Be": 0.07, "C": 0.9, "H": 0.03}, "r²SCAN": {"Be": 0.06, "C": 0.92, "H": 0.02}, "PBEsol": {"Be": 0.06, "C": 0.92, "H": 0.02}}, "isotopes": {"¹H": {"I": "1/2", "γ/2π_MHz/T": 42.577, "natural_abundance_percent": 99.9885, "tests_on_radicals": {"with s-like spin": {"all_electron_a_in_HSE06_MHz": 1440, "VASP's_error_percent": {"HSE06": 0, "r²SCAN": 1, "PBEsol": 0}}}}, "⁹Be": {"I": "3/2", "γ/2π_MHz/T": -5.983, "Q_barn": 0.0529, "natural_abundance_percent": 100.0, "tests_on_radicals": {"with s-like spin": {"all_electron_a_in_HSE06_MHz": -180, "VASP's_error_percent": {"HSE06": 0, "r²SCAN": -8, "PBEsol": 1}}, "VASP's_error_in_b_in_HSE06_percent": -4}}, "¹³C": {"I": "1/2", "γ/2π_MHz/T": 10.708, "natural_abundance_percent": 1.07, "tests_on_radicals": {"with s-like spin": {"all_electron_a_in_HSE06_MHz": 288, "VASP's_error_percent": {"HSE06": 1, "r²SCAN": 9, "PBEsol": 5}}, "with pure p spin": {"all_electron_a_in_HSE06_MHz": 83.2, "VASP's_error_percent": {"HSE06": 5, "r²SCAN": 40, "PBEsol": 19}}, "VASP's_error_in_b_in_HSE06_percent": 3}}}, "about_the_shells": "No symmetry was imposed on the runs. The approximate point group has those of the crystal's operations that keep the nearby atoms within 0.07 Å (0.2 Å in a flexible network, if its bonds match), and the main spins and their couplings within 15%, in HSE06 or on a mesh if one was run. Spins and tensors are averaged over it, since the supercell and its k-point often have less symmetry than the defect. Where they split like nuclei by more than that, the group found is too low. A shell is the nuclei of one element that lie about as far from the defect's middle and whose principal values match within about 5% of the largest, by symmetry or by chance. Its values are their mean, and its place, neighbours and axis are those of one of them. Only the defect's own atoms, those with the most spin and the most strongly coupled are given, and none that lies nearly as close to the defect's image in the next cell. The values are for one frozen structure, whose spin can be gathered on fewer atoms than ESR finds. A real centre that hops or tunnels between like distortions shows their average, and one on another of the host's sites may differ.", "approximate_point_group": "Cs", "shells": [{"nucleus": "¹H", "count": 1, "role": "the defect's own", "place_Å": "-0.11 0.60 -0.11", "from_the_nearest_atom_with_the_most_spin_Å": 1.65, "neighbours": "1 C at 1.10 Å and 1 Be at 1.25 Å", "spin_on_each_atom": {"HSE06": 0.028, "DD-PBE0": 0.027, "r²SCAN": 0.022, "PBEsol": 0.023}, "spin_in_its_sphere_in_HSE06": {"s": -0.006, "p": 0.008}, "isotropic_a_MHz": {"HSE06": -26.9, "DD-PBE0": -21.3, "r²SCAN": -16.2, "PBEsol": -7.27}, "axial_b_MHz": {"HSE06": 15.9, "DD-PBE0": 14.1, "r²SCAN": 11.8, "PBEsol": 9.95}, "principal_values_in_HSE06_MHz": [-45.6, -39.9, 4.88], "axis_of_b_in_HSE06": "0.70 -0.14 0.70"}, {"nucleus": "⁹Be", "count": 1, "role": "the defect's own", "place_Å": "0.11 -0.60 0.11", "from_the_nearest_atom_with_the_most_spin_Å": 1.8, "neighbours": "1 H at 1.25 Å and 4 C at 1.58 to 1.87 Å", "spin_on_each_atom": {"HSE06": 0.075, "DD-PBE0": 0.072, "r²SCAN": 0.058, "PBEsol": 0.061}, "spin_in_its_sphere_in_HSE06": {"s": 0.001, "p": 0.067}, "isotropic_a_MHz": {"HSE06": 1.07, "DD-PBE0": -0.37, "r²SCAN": -0.29, "PBEsol": -2.82}, "axial_b_MHz": {"HSE06": -2.88, "DD-PBE0": -2.64, "r²SCAN": -2.13, "PBEsol": -2.01}, "principal_values_in_HSE06_MHz": [-4.68, 4.16, 3.74], "axis_of_b_in_HSE06": "0.50 0.70 0.50", "quadrupole_coupling_eQVzz/h_MHz": {"HSE06": -2.54, "DD-PBE0": -2.47, "r²SCAN": -2.35, "PBEsol": -2.27}, "η_in_HSE06": 0.38}, {"nucleus": "¹³C", "count": 1, "role": "the one with the most spin in HSE06", "place_Å": "1.06 0.58 1.06", "neighbours": "3 C at 1.50 to 1.51 Å, 1 H at 1.65 Å and 1 Be at 1.80 Å", "spin_on_each_atom": {"HSE06": 0.273, "DD-PBE0": 0.243, "r²SCAN": 0.203, "PBEsol": 0.171}, "spin_in_its_sphere_in_HSE06": {"s": 0.015, "p": 0.191}, "isotropic_a_MHz": {"HSE06": 61.0, "DD-PBE0": 51.0, "r²SCAN": 53.3, "PBEsol": 30.2}, "core's_part_of_a_in_HSE06_MHz": -40.4, "axial_b_MHz": {"HSE06": 35.5, "DD-PBE0": 31.7, "r²SCAN": 27.1, "PBEsol": 22.1}, "principal_values_in_HSE06_MHz": [132, 25.6, 25.5], "axis_of_b_in_HSE06": "0.58 0.58 0.58"}, {"nucleus": "¹³C", "count": 1, "place_Å": "2.77 0.51 2.77", "from_the_nearest_atom_with_the_most_spin_Å": 2.41, "neighbours": "4 C at 1.53 to 1.56 Å", "spin_on_each_atom": {"HSE06": 0.036, "DD-PBE0": 0.034, "r²SCAN": 0.031, "PBEsol": 0.027}, "spin_in_its_sphere_in_HSE06": {"s": 0.003, "p": 0.026}, "isotropic_a_MHz": {"HSE06": 15.4, "DD-PBE0": 13.4, "r²SCAN": 14.3, "PBEsol": 9.06}, "core's_part_of_a_in_HSE06_MHz": -5.51, "axial_b_MHz": {"HSE06": 5.26, "DD-PBE0": 4.92, "r²SCAN": 4.61, "PBEsol": 3.9}, "principal_values_in_HSE06_MHz": [25.9, 10.2, 10.0], "axis_of_b_in_HSE06": "0.61 0.52 0.61"}, {"nucleus": "¹³C", "count": 2, "place_Å": "2.77 2.30 0.98", "from_the_nearest_atom_with_the_most_spin_Å": 2.42, "neighbours": "4 C at 1.53 to 1.55 Å", "spin_on_each_atom": {"HSE06": 0.035, "DD-PBE0": 0.033, "r²SCAN": 0.03, "PBEsol": 0.027}, "spin_in_its_sphere_in_HSE06": {"s": 0.003, "p": 0.025}, "isotropic_a_MHz": {"HSE06": 14.3, "DD-PBE0": 12.6, "r²SCAN": 13.7, "PBEsol": 8.84}, "core's_part_of_a_in_HSE06_MHz": -5.31, "axial_b_MHz": {"HSE06": 5.08, "DD-PBE0": 4.8, "r²SCAN": 4.54, "PBEsol": 3.91}, "principal_values_in_HSE06_MHz": [24.5, 9.32, 9.12], "axis_of_b_in_HSE06": "0.61 0.61 0.51"}, {"nucleus": "¹³C", "count": 1, "place_Å": "-0.88 0.65 -0.88", "from_the_nearest_atom_with_the_most_spin_Å": 2.75, "neighbours": "1 H at 1.10 Å, 3 C at 1.52 to 1.54 Å and 1 Be at 1.87 Å", "spin_on_each_atom": {"HSE06": 0.038, "DD-PBE0": 0.034, "r²SCAN": 0.029, "PBEsol": 0.026}, "spin_in_its_sphere_in_HSE06": {"s": 0.002, "p": 0.032}, "isotropic_a_MHz": {"HSE06": 6.26, "DD-PBE0": 4.79, "r²SCAN": 6.05, "PBEsol": 2.49}, "core's_part_of_a_in_HSE06_MHz": -7.0, "axial_b_MHz": {"HSE06": 6.46, "DD-PBE0": 5.79, "r²SCAN": 5.08, "PBEsol": 4.18}, "principal_values_in_HSE06_MHz": [19.2, -0.2, -0.18], "axis_of_b_in_HSE06": "0.69 -0.18 0.69"}, {"nucleus": "¹³C", "count": 2, "place_Å": "1.08 -1.35 -0.89", "from_the_nearest_atom_with_the_most_spin_Å": 2.74, "neighbours": "3 C at 1.50 to 1.52 Å and 1 Be at 1.58 Å", "spin_on_each_atom": {"HSE06": 0.039, "DD-PBE0": 0.04, "r²SCAN": 0.038, "PBEsol": 0.039}, "spin_in_its_sphere_in_HSE06": {"s": 0.002, "p": 0.029}, "isotropic_a_MHz": {"HSE06": 6.02, "DD-PBE0": 5.23, "r²SCAN": 6.88, "PBEsol": 3.33}, "core's_part_of_a_in_HSE06_MHz": -5.96, "axial_b_MHz": {"HSE06": 5.72, "DD-PBE0": 5.8, "r²SCAN": 5.65, "PBEsol": 5.38}, "principal_values_in_HSE06_MHz": [17.5, 0.43, 0.17], "axis_of_b_in_HSE06": "-0.19 0.70 0.69"}, {"nucleus": "¹³C", "count": 1, "place_Å": "1.87 -0.39 1.87", "from_the_nearest_atom_with_the_most_spin_Å": 1.5, "neighbours": "4 C at 1.50 to 1.56 Å", "spin_on_each_atom": {"HSE06": 0.01, "DD-PBE0": 0.011, "r²SCAN": 0.009, "PBEsol": 0.012}, "spin_in_its_sphere_in_HSE06": {"s": -0.001, "p": 0.005}, "isotropic_a_MHz": {"HSE06": -8.33, "DD-PBE0": -7.03, "r²SCAN": -6.0, "PBEsol": -4.06}, "core's_part_of_a_in_HSE06_MHz": -1.27, "axial_b_MHz": {"HSE06": 2.64, "DD-PBE0": 2.5, "r²SCAN": 2.32, "PBEsol": 2.1}, "principal_values_in_HSE06_MHz": [-11.4, -10.5, -3.05], "axis_of_b_in_HSE06": "0.69 0.22 0.69"}], "agreement_between_methods": {"about": "Each is against HSE06. The overlap is 1 − Σ|s − s′|/Σ(|s| + |s′|) over all atoms, and is 1 where their spins are the same. The counts and the mean are over the shells above that have a principal value of 5 MHz or more in HSE06, and the mean is of the changes' sizes, in the principal value whose axis lies nearest to that of HSE06's largest.", "DD-PBE0": {"overlap_of_the_atoms'_spins": 0.95, "shells_with_the_same_sign_of_a": "7 of 7", "same_strongest_shell": true, "mean_change_in_the_largest_principal_value_percent": 11}, "r²SCAN": {"overlap_of_the_atoms'_spins": 0.87, "shells_with_the_same_sign_of_a": "7 of 7", "same_strongest_shell": true, "mean_change_in_the_largest_principal_value_percent": 16}, "PBEsol": {"overlap_of_the_atoms'_spins": 0.84, "shells_with_the_same_sign_of_a": "7 of 7", "same_strongest_shell": true, "mean_change_in_the_largest_principal_value_percent": 39}}, "host_crystal": {"space_group": "Fd-3m", "primitive_cell_Å": ["0.0000 1.7799 -1.7799", "-1.7799 -1.7799 0.0000", "0.0000 1.7799 1.7799"], "supercell_matrix": [[-3, 0, 3], [-3, 0, -3], [-3, -6, -3]], "nearest_image_Å": 10.7}, "run_times": ["a rough start in PBEsol or PBEsol+U, an HSE06 relaxation, and the couplings in HSE06 and then in the three other methods, in VASP (217 atoms): 7,155 s on 16 vCPUs (Intel Xeon)."]}